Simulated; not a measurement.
{"formula": "Sc2SbP", "space_group": "R-3m", "property": "orbital make-up of the electronic states", "method": {"name": "r²SCAN, with Löwdin's projections of the states", "program": "our DFT code", "known_error": "In our tests on 61 crystals, our DFT code and VASP agreed within 0.05 eV on a centre and 1 point on a share nine times in ten, but another choice of orbitals often changes a share by 10 to 60% of itself, and typically moves a centre by 0.1 eV, or by 0.3 for an early metal's d and 0.7 for a metal's p."}, "notes": ["Our DFT code projects the states on free atoms' orbitals, made orthogonal by Löwdin's method, and our own script averages over energy, so counts and shares are approximate.", "A shell's centre is the mean energy of the middle 80% of its filled states, over all its element's atoms, and its marks are the means around their 10% and 90% points. Its count includes its share of the bonds, so a formally empty shell has one too.", "Energies are from the Fermi level, and states are counted down to −17 eV. A shell may have gaps between its marks, so its centre is a mean and needn't be a level. Weight in a distant band can pull a mark far out, and the centre too.", "Densities of states are of both spins, and are converged to about 5%, except beside narrow peaks and in dips. Those at the Fermi level are averaged over about 0.1 eV, so beside a steep edge they take in its tail.", "The rest of the states lies in shells that aren't named, such as most elements' outer s, or in no orbital, as between the atoms. Most metals' empty p shells aren't projected on, so their neighbours' counts and shares take in part of that weight.", "The d shell of Sc is wide enough to take in part of the neighbours' states, so its weight in the filled states and at the Fermi level can be too high.", "These states are calculated without spin–orbit coupling, which would split Sb 5p."], "structure": {"cell": {"a": 3.913, "c": 19.793}, "sites": [["Sc", "6c", 0, 0, 0.2403], ["Sb", "3a", 0, 0, 0], ["P", "3b", 0, 0, 0.5]], "relaxed_in": "r²SCAN", "starting_structure": "a calculated one from the Alexandria database"}, "values": {"filled_shells": {"Sc 3d": {"electrons_per_atom": 1.8, "centre_eV": -2.45, "lower_mark_eV": null, "upper_mark_eV": -0.7}, "Sb 5s": {"electrons_per_atom": 1.6, "centre_eV": -9.23, "lower_mark_eV": -10.0, "upper_mark_eV": -7.6}, "Sb 5p": {"electrons_per_atom": 3.9, "centre_eV": -2.36, "lower_mark_eV": -4.2, "upper_mark_eV": -0.8}, "P 3p": {"electrons_per_atom": 4.1, "centre_eV": -3.0, "lower_mark_eV": -4.3, "upper_mark_eV": -1.8}}, "states_at_the_fermi_level_per_eV_per_atom": 0.18, "mean_states_per_eV_per_atom_in_ranges_from_the_fermi_level": {"−1.5 to 0 eV": 0.36, "−0.3 to 0 eV": 0.18, "0 to 0.3 eV": 0.19, "0 to 1.5 eV": 0.42}, "shares_at_the_fermi_level_percent": {"Sc 3d": 64, "Sb 5p": 23, "P 3p": 8, "the rest": 4}, "states_at_the_fermi_level_per_eV_per_atom_of_its_element": {"Sc 3d": 0.23, "Sb 5s": 0.001, "Sb 5p": 0.17, "P 3p": 0.057}}, "ground_state": {"method": "r²SCAN", "program": "our DFT code", "energy_above_hull_meV_per_atom": 35, "magnetic_order": "none"}, "notes_on_the_results": {"notes": ["Part of Sc 3d lies far down, among the s bands, which pull its lower mark down to −7.0 eV, so that isn't given as a value.", "Within 1.5 eV of the Fermi level the density of states, per eV and atom and averaged over about 0.1 eV, is highest (0.65) at +1.25 eV. Within 1.5 eV of the Fermi level it is lowest (0.18) at −0.05 eV."]}, "run_times": {"this_property": ["Our DFT code, r²SCAN single point with density of states (4 atoms, 11×11×11 k-mesh, 20×20×20 k-mesh for the density of states): 18 s on 16 vCPUs (Intel Xeon)."]}}